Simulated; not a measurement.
{"formula": "Lu", "space_group": "P6_3/mmc", "property": "sound speeds, the Debye temperature, and rough estimates of the thermal conductivity", "method": {"name": "Christoffel's equation for sound, starting from the crystal as relaxed in rVV10", "program": "VASP 6.6.1", "run_in": "rVV10", "by_quantity": ["Debye temperature, longitudinal speed of sound, transverse speed of sound: rVV10, from the elastic constants"], "in_general": "The elastic constants, from strained cells in the ground state's own method, give the speeds and the Debye temperature. Cahill's model gives the conductivity of a glass, and Slack's formula a rough one for the crystal, with no scattering calculated and the anharmonicity guessed from Poisson's ratio. In our test on 51 measured crystals, with r²SCAN's elastic constants, Slack's was typically off by a factor of 2.6, either way. The ground state's own program gives the stresses. Our own scripts fit the elastic constants to them, and apply the published formulas."}, "structure": {"cell": {"a": 3.491, "c": 5.441}, "sites": [["Lu", "2c", "1/3", "2/3", 0.25]], "relaxed_in": "rVV10", "starting_structure": "a measured one from the Crystallography Open Database"}, "values": {"longitudinal_sound_speed_of_a_polycrystal_in_km/s": 3.06, "shear_sound_speed_of_a_polycrystal_in_km/s": 1.81, "Debye_mean_of_the_sound_speeds_in_km/s": 2.01, "highest_sound_speed_in_any_direction_in_km/s": 3.15, "lowest_sound_speed_in_any_direction_in_km/s": 1.77, "acoustic_impedance_of_a_polycrystal_in_MRayl": 31.0, "Debye_temperature_from_the_elastic_constants_in_K": 195, "least_lattice_thermal_conductivity_at_300_K_by_Cahill's_model_in_W/(m_K)": 0.39, "lattice_thermal_conductivity_at_300_K_by_Slack's_formula_in_W/(m_K)": null}, "notes_on_the_results": {"notes": ["Sound, from the elastic constants by VASP's rVV10: in a polycrystal 3.06 km/s lengthwise and 1.81 in shear, from a bulk modulus of 50.5 GPa, a shear modulus of 33.3 GPa and a density of 10.12 g/cm³. Its acoustic impedance is 31.0 MRayl.", "The three waves' speeds in km/s are 3.09, 1.79 and 1.77 along a; 3.15, 1.77 and 1.77 along c. Over all directions they range from 1.77 to 3.15.", "Debye temperature: 195 K, from a mean speed of 2.01 km/s, which is over the single crystal's directions and weights the slowest waves most.", "Cahill's model gives 0.39 W/(m K) at 300 K for the conductivity that its lattice would have as a glass, which is roughly the least that it could have.", "In rVV10 it is a metal, whose electrons carry and scatter heat, so Slack's estimate is left out."]}, "run_times": {"this_calculation": ["The learned potential PET-OMat, finite-difference Hessian to precondition DFT's relaxation, 4 runs (2 atoms): 1 to 13 s each on 4 vCPUs (Intel Xeon), summing to 26 s.", "VASP, rVV10 relaxation in a fixed cell for the elastic constants, 4 runs (2 atoms, 7,935 k-points): from 98 s (1 step) to 16 min (3 steps) on 16 vCPUs, summing to 32 min.", "Together these used 8.6 vCPU-hours."]}}